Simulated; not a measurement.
{"formula": "Mg2TeS", "space_group": "P3m1", "property": "orbital make-up of the electronic states", "method": {"name": "r²SCAN+rVV10, with Löwdin's projections of the states", "program": "our DFT code", "known_error": "In our tests on 61 crystals, our DFT code and VASP agreed within 0.05 eV on a centre and 1 point on a share nine times in ten, but another choice of orbitals often changes a share by 10 to 60% of itself, and typically moves a centre by 0.1 eV, or by 0.3 for an early metal's d and 0.7 for a metal's p."}, "notes": ["Our DFT code projects the states on free atoms' orbitals, made orthogonal by Löwdin's method, and our own script averages over energy, so counts and shares are approximate.", "A shell's centre is the mean energy of the middle 80% of its filled states, over all its element's atoms, and its marks are the means around their 10% and 90% points. Its count includes its share of the bonds, so a formally empty shell has one too.", "Energies are from the valence-band top, and states are counted down to −17 eV. A shell may have gaps between its marks, so its centre is a mean and needn't be a level. Weight in a distant band can pull a mark far out, and the centre too.", "The shares of the highest filled and the lowest empty state are means over any states that are degenerate with them. Those within 0.3 eV can differ, since a flatter band nearby can outweigh that state.", "These states are calculated without spin–orbit coupling, which would split Te 5p.", "The remaining notes are on the crystal's structure and ground state.", "The gap in r²SCAN+rVV10 is typically 20 to 30% too narrow, by our tests.", "With spin–orbit coupling a gap in r²SCAN+rVV10 is usually too narrow, so it needn't be nearer the real one than the gap without."], "caution": "Some of these results are doubtful; see the notes after them.", "values": {"filled_shells": {"Te 5s": {"electrons_per_atom": 1.8, "centre_eV": -10.22, "lower_mark_eV": -10.6, "upper_mark_eV": -9.3}, "Te 5p": {"electrons_per_atom": 5.4, "centre_eV": -1.68, "lower_mark_eV": -3.5, "upper_mark_eV": -0.5}, "S 3p": {"electrons_per_atom": 5.4, "centre_eV": -2.84, "lower_mark_eV": -3.9, "upper_mark_eV": -1.7}}, "shares_within_0.3_eV_of_the_valence_band_top_percent": {"Te 5p": 96, "S 3p": 1, "the rest": 3}, "shares_within_0.3_eV_of_the_conduction_band_bottom_percent": {"Te 5s": 6, "S 3p": 3, "Te 5p": 2, "the rest": 90}, "shares_of_the_highest_filled_state_percent": {"Te 5p": 96, "S 3p": 1, "the rest": 2}, "shares_of_the_lowest_empty_state_percent": {"Te 5s": 7, "Te 5p": 1, "the rest": 93}}, "structure": {"cell": {"a": 4.275, "c": 6.96}, "sites": [["Mg", "1a", 0, 0, 0], ["Mg", "1b", "1/3", "2/3", 0.4371], ["Te", "1a", 0, 0, 0.5984], ["S", "1b", "1/3", "2/3", 0.0867]], "relaxed_in": "r²SCAN+rVV10", "starting_structure": "a calculated one from the Open Quantum Materials Database"}, "ground_state": {"method": "r²SCAN+rVV10", "program": "our DFT code", "energy_above_hull_meV_per_atom": 91, "magnetic_order": "none"}, "notes_on_the_results": {"notes": ["The rest of the states lies in shells that aren't named, such as most elements' outer s, or in no orbital, as between the atoms. At the conduction-band bottom it is so large that the named shells are a poor description. Most metals' empty p shells aren't projected on, so their neighbours' counts and shares take in part of that weight.", "The remaining notes are on the crystal's structure and ground state.", "Another structure of this formula, one from Alexandria in space group I-42d, lies 35 meV per atom below the crystal."]}, "run_times": {"this_property": ["Our DFT code, r²SCAN+rVV10 single point with density of states (4 atoms, 196 k-points, 1,800-point k-mesh for the density of states): 14 s on 4 vCPUs (AMD EPYC)."]}}